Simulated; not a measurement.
{"formula": "SrSbAsO6", "space_group": "P312", "property": "elastic stiffness", "method": {"name": "r²SCAN, from the stresses under strains of about 1% with the atoms relaxed, at 0 K", "program": "dft", "known_error": "In our tests of r²SCAN on semiconductors and insulators without moments, the bulk modulus was typically 6% from the measured one (167 crystals), and the shear modulus 4%, mostly too high (57)."}, "notes": ["The constants are the independent ones, in Voigt's notation, with x along a and y in the plane of a and b.", "The first three moduli are a polycrystal's, as Hill's means of Reuss's and Voigt's bounds, and they give the sound speeds and the Debye temperature. The hydrostatic bulk modulus is a single crystal's, in the limit of zero pressure. The minimum conductivity is Cahill's estimate of what vibrations alone would carry in the same solid fully disordered, at high temperature, and isn't the crystal's.", "An elastically stable crystal can still have unstable vibrations.", "The values leave out spin–orbit coupling.", "The remaining notes are on the crystal's structure and ground state.", "The gap in r²SCAN is typically 20 to 30% too narrow, by our tests."], "structure": {"cell": {"a": 5.088, "c": 5.422}, "sites": [["Sr", "1a", 0, 0, 0], ["Sb", "1d", "1/3", "2/3", 0.5], ["As", "1f", "2/3", "1/3", 0.5], ["O", "6l", 0.3896, 0.0204, 0.3031]], "relaxed_in": "r²SCAN", "starting_structure": "a calculated one from the Alexandria database"}, "values": {"bulk_modulus_GPa": 113, "shear_modulus_GPa": 56.1, "young_modulus_GPa": 144, "poisson_ratio": 0.29, "elastically_stable": true, "elastic_constants_GPa": {"C11": 263, "C12": 115, "C13": 55.3, "C33": 127, "C44": 44.6, "C15": 19.1}, "density_g_per_cm3": 5.19, "hydrostatic_bulk_modulus_GPa": 102, "bulk_modulus_bounds_GPa": [102, 123], "shear_modulus_bounds_GPa": [50.9, 61.2], "universal_anisotropy_index": 1.2, "bulk_over_shear_modulus": 2.01, "young_moduli_along_x_y_z_GPa": [188, 188, 111], "linear_compressibilities_along_x_y_z_per_TPa": [1.71, 1.71, 6.36], "longitudinal_sound_speed_km_per_s": 6.0, "transverse_sound_speed_km_per_s": 3.29, "mean_sound_speed_km_per_s": 3.66, "debye_temperature_K": 458, "minimum_lattice_thermal_conductivity_W_per_m_K": 1.2}, "ground_state": {"method": "r²SCAN", "program": "dft", "energy_above_hull_meV_per_atom": 17, "magnetic_order": "none"}, "run_times": {"this_property": ["r²SCAN relaxation in a fixed cell for the elastic constants, 4 runs (9 atoms, 6×6×6 k-mesh): from 13 s (5 steps) to 17 s (6 steps) on 16 vCPUs (AMD EPYC), summing to 61 s.", "r²SCAN relaxation in a fixed cell for the elastic constants (9 atoms, 6×6×6 k-mesh, 1 step): 12 s on 4 vCPUs (AMD EPYC).", "Together these used 17 vCPU-minutes."]}}